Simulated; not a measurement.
{"material": "amorphous SiO₂/largely crystalline HfO₂ with an oxide layer of 75% Lu and 25% Ti", "family": "dipole layers between amorphous silica and largely crystalline hafnia", "design": {"dopant": "Lu", "codopant": "Ti", "share": 25}, "added_cations_1e14_per_cm2": {"Lu": 5.44, "Ti": 1.81}, "method": "Learned potentials made this structure. NEP89 quenched the two films, and PET-MAD relaxed them, and then, with every mass set to 25 u, melted the middle of the stack at 5000 K, held it at 3200 K for 4.5 ps, cooled it to 1400 K in 9 ps and then to 100 K, and relaxed it. r²SCAN at 500 eV (PAW, Γ point, dipole correction) then relaxed it for up to 12 steps, towards 0.12 eV/Å. Atoms tagged 0 stayed where the potentials put them, and those tagged 2 moved as one body. The undoped stacks' and crystalline oxides' values were calculated beforehand in the DFT code, with the same PAW files. A threshold shift is the vacuum step of a blank, which is the same stack with a layer of HfO₂, less this stack's.", "check_against_measurements": "This method missed its check: for six elements, differences between mean shifts were 0.32 V off, where 0.25 was allowed and predicting no change gives 0.44. That supports a large change's direction, and not its size. The other quantities are unchecked. No measured shift was compared for Lu. Measured with Ti alone, in other stacks: about +0.25 V for 1 nm of its oxide (Maeng et al., Applied Physics Letters 96, 082905, 2010).", "limits": "There is no silicon channel, gate metal or fixed charge, and the layer was put at the interface by hand. The potentials have no explicit long-range electrostatics. PET-MAD's energies favour large dipoles more than r²SCAN's do, so it probably exaggerates differences between layers. The slab's free faces can set its gap. The melt's height is fixed by an assumed volume for each oxide, which the added thickness mostly repeats.", "note": "This is one small glass. Its step scatters from glass to glass by 0.6 to 1.2 V, depending on the layer, so only the mean of many is a prediction. A state's shares are as the DFT code divides it among the atoms, and another division would give other shares.", "zero_of_the_shifts": "The blank only adds HfO₂ to HfO₂, which should shift nothing, yet its vacuum step lies 0.26 ± 0.05 V from that of the stack with no layer, for an unknown cause. So the zero of these shifts is unsure by about that much, and those from the blank were mostly more negative than the measured ones. This layer's mean shift is negative from the blank and positive from the stack with no layer, so the calculation doesn't show which way it moves a threshold.", "threshold_shift_of_all_cells_V": {"mean": -0.221, "standard_error": 0.071, "cells": 128, "mean_from_the_stack_with_no_layer": 0.044}, "r2SCAN": {"vacuum_step_hafnia_less_silica_eV": -0.616, "slab_gap_eV": 2.528, "highest_filled_state_shares": {"O": 0.95, "Si": 0.0, "Hf": 0.05, "Lu": 0.0, "Ti": 0.0}, "lowest_empty_state_shares": {"O": 0.21, "Si": 0.0, "Hf": 0.02, "Lu": 0.01, "Ti": 0.76}, "threshold_shift_V": -0.723, "largest_force_left_eV_per_angstrom": 0.79, "dopants": {"Lu": {"effective_coordination_number": 5.03, "oxygen_bond_angstrom": 2.18, "share_of_its_oxygens_on_Si": 0.58, "share_of_its_oxygens_on_Hf": 0.46}, "Ti": {"effective_coordination_number": 3.89, "oxygen_bond_angstrom": 1.855, "share_of_its_oxygens_on_Si": 0.17, "share_of_its_oxygens_on_Hf": 0.33}}, "Si_O_Si_bridges": 38, "oxygens_on_one_Si": 20, "O_O_bonds": 0}, "structure_from_the_learned_potentials": {"cell_angstrom": [10.5, 10.5, 29.0], "elements": "O Si O O O O Si O O O Si O O O Si O O Si O Si O Si O O O Si O Si Si O Si Si O O O O Si O O O O O Si O O O O O Si Si Si Si O O O O O O O O Si O O Si Si Si O O Si O Si O Hf O O O Hf Hf Hf O O O Hf Hf O O O Hf Hf O O Hf O O O O Hf O O Hf Hf Hf O O O O O O Hf O Hf O O O O O Hf O Hf Hf O Hf O Hf O O O O O O Hf O Hf O O O O O Hf Hf O O O O O Lu O O O Ti O O O O Lu Lu O Lu O Lu Lu Ti O O O", "tags": "101011110110010110111010100010111101110000100001001010100100000101101100222222211122122112121111122112221122211121212121212121212211221212111211111111111111111111111", "positions_angstrom": [[6.002, 3.507, 16.482], [9.276, 6.598, 8.796], [1.365, 9.949, 10.309], [2.996, 5.014, 5.079], [9.307, 1.642, 13.055], [9.021, 5.644, 12.94], [9.785, 1.97, 17.116], [9.69, 0.597, 18.047], [1.563, 6.036, 6.81], [10.007, 4.214, 11.052], [9.28, 8.552, 14.567], [9.256, 2.443, 7.364], [2.486, 1.594, 8.804], [1.569, 1.023, 13.066], [8.118, 1.306, 7.253], [0.673, 6.552, 11.59], [3.433, 5.029, 11.881], [5.619, 5.34, 8.35], [5.995, 1.128, 15.632], [2.716, 0.296, 9.84], [7.143, 2.829, 13.97], [3.418, 9.474, 7.333], [1.643, 4.049, 13.287], [8.483, 7.932, 8.278], [6.945, 0.36, 13.081], [4.455, 5.193, 5.782], [5.246, 6.572, 5.42], [1.819, 4.564, 6.146], [7.675, 1.763, 12.826], [4.248, 5.209, 7.44], [3.185, 0.994, 12.779], [0.296, 3.138, 10.17], [1.745, 2.975, 10.892], [3.492, 0.45, 11.255], [0.328, 7.123, 8.742], [8.87, 6.366, 10.326], [9.187, 5.578, 14.563], [4.029, 0.318, 13.992], [0.644, 3.569, 8.651], [4.739, 2.2, 7.496], [10.146, 8.079, 6.368], [4.772, 8.794, 6.757], [9.798, 5.747, 11.531], [6.522, 4.073, 7.831], [7.016, 1.912, 6.219], [3.622, 9.763, 8.936], [6.17, 6.789, 7.878], [7.441, 2.176, 11.25], [5.922, 2.996, 6.74], [5.887, 7.631, 6.504], [8.187, 1.244, 10.116], [8.675, 8.676, 6.852], [3.705, 2.544, 12.616], [8.685, 10.321, 6.901], [7.604, 8.487, 14.566], [0.257, 4.085, 6.043], [2.465, 3.141, 6.668], [9.815, 1.842, 10.096], [2.119, 8.528, 7.186], [7.323, 1.287, 8.667], [10.026, 3.853, 7.497], [3.101, 0.407, 6.6], [5.366, 3.873, 5.48], [4.603, 6.016, 11.134], [0.922, 7.451, 7.249], [6.921, 2.451, 15.553], [5.724, 6.316, 12.19], [9.201, 5.213, 7.897], [2.651, 3.619, 12.069], [5.28, 5.191, 9.893], [3.167, 1.871, 7.348], [7.318, 8.254, 6.014], [9.668, 2.455, 22.391], [8.314, 9.459, 23.852], [3.063, 5.955, 23.862], [8.313, 5.955, 23.853], [9.681, 5.954, 22.385], [7.012, 4.202, 23.491], [9.681, 9.456, 22.383], [2.348, 7.167, 14.124], [1.859, 2.438, 19.712], [5.845, 7.021, 16.467], [1.766, 7.705, 23.492], [7.018, 7.706, 23.483], [1.461, 7.583, 16.855], [8.255, 0.719, 21.901], [5.864, 2.457, 23.92], [5.584, 2.705, 18.689], [8.601, 7.737, 19.65], [3.005, 4.198, 21.91], [3.335, 2.619, 15.632], [1.759, 0.707, 23.499], [9.086, 5.533, 17.756], [4.151, 9.42, 20.25], [7.058, 4.077, 18.992], [7.696, 5.385, 15.13], [5.83, 8.344, 18.018], [0.611, 2.455, 23.921], [5.534, 4.203, 22.107], [6.022, 9.812, 14.467], [3.845, 0.728, 16.16], [4.429, 5.956, 22.389], [0.285, 4.203, 22.108], [5.873, 5.96, 23.911], [9.897, 7.974, 18.168], [8.386, 2.228, 16.221], [3.017, 7.707, 21.907], [5.533, 0.709, 22.107], [4.417, 2.457, 22.398], [7.296, 9.332, 19.086], [2.898, 0.798, 19.759], [9.475, 5.962, 20.314], [5.874, 9.454, 23.913], [9.308, 2.355, 20.304], [5.544, 7.707, 22.095], [6.89, 1.352, 18.837], [7.012, 0.708, 23.49], [3.745, 6.032, 20.278], [4.428, 9.457, 22.391], [0.518, 9.392, 17.309], [3.055, 2.458, 23.88], [2.92, 7.924, 19.794], [8.256, 4.196, 21.903], [8.982, 4.177, 19.496], [0.622, 5.959, 23.916], [10.258, 4.555, 15.192], [3.062, 9.458, 23.863], [3.921, 7.767, 18.124], [0.285, 0.71, 22.108], [3.004, 0.719, 21.912], [2.776, 4.264, 19.745], [9.841, 8.905, 13.114], [1.76, 4.202, 23.498], [8.305, 2.457, 23.87], [1.786, 9.657, 19.13], [0.296, 7.706, 22.098], [0.495, 1.685, 16.106], [8.268, 7.708, 21.898], [8.447, 0.547, 19.731], [0.471, 5.861, 17.115], [9.537, 9.445, 20.348], [0.621, 9.453, 23.914], [2.284, 5.107, 15.982], [9.86, 9.53, 15.697], [4.866, 8.276, 14.154], [3.406, 8.046, 15.902], [9.753, 7.027, 15.076], [10.034, 3.279, 17.991], [8.543, 10.297, 10.648], [2.648, 5.518, 14.124], [1.424, 5.382, 18.786], [2.376, 9.936, 16.296], [4.419, 5.219, 14.696], [6.895, 6.869, 18.883], [6.149, 6.608, 14.177], [10.251, 10.485, 11.883], [4.06, 1.202, 18.097], [1.787, 7.806, 10.463], [4.395, 2.547, 20.282], [0.364, 2.536, 14.257], [7.078, 5.448, 17.24], [3.907, 4.147, 16.221], [3.691, 7.2, 10.543], [4.032, 4.151, 18.083], [5.086, 9.546, 16.43]]}, "structure_after_r2SCAN": {"cell_angstrom": [10.5, 10.5, 29.0], "elements": "O Si O O O O Si O O O Si O O O Si O O Si O Si O Si O O O Si O Si Si O Si Si O O O O Si O O O O O Si O O O O O Si Si Si Si O O O O O O O O Si O O Si Si Si O O Si O Si O Hf O O O Hf Hf Hf O O O Hf Hf O O O Hf Hf O O Hf O O O O Hf O O Hf Hf Hf O O O O O O Hf O Hf O O O O O Hf O Hf Hf O Hf O Hf O O O O O O Hf O Hf O O O O O Hf Hf O O O O O Lu O O O Ti O O O O Lu Lu O Lu O Lu Lu Ti O O O", "tags": "101011110110010110111010100010111101110000100001001010100100000101101100222222211122122112121111122112221122211121212121212121212211221212111211111111111111111111111", "positions_angstrom": [[5.668, 3.733, 16.27], [9.276, 6.598, 8.796], [1.346, 9.957, 10.352], [2.996, 5.014, 5.079], [9.263, 1.718, 13.04], [8.699, 5.724, 12.828], [9.497, 2.242, 17.027], [9.349, 0.859, 17.916], [1.563, 6.036, 6.81], [9.81, 4.151, 11.004], [9.141, 8.541, 14.392], [9.256, 2.443, 7.364], [2.486, 1.594, 8.804], [1.537, 1.079, 12.965], [8.118, 1.306, 7.253], [0.562, 6.327, 11.715], [3.315, 5.12, 11.738], [5.619, 5.34, 8.35], [5.815, 1.349, 15.498], [2.693, 0.271, 9.809], [7.042, 3.011, 13.843], [3.418, 9.474, 7.333], [1.602, 4.131, 13.23], [8.483, 7.932, 8.278], [6.897, 0.51, 13.072], [4.455, 5.193, 5.782], [5.246, 6.572, 5.42], [1.819, 4.564, 6.146], [7.638, 1.899, 12.782], [4.248, 5.209, 7.44], [3.144, 1.097, 12.66], [0.212, 3.14, 10.152], [1.644, 3.017, 10.892], [3.505, 0.48, 11.198], [0.328, 7.123, 8.742], [8.804, 6.395, 10.301], [8.919, 5.546, 14.438], [3.985, 0.467, 13.883], [0.644, 3.569, 8.651], [4.739, 2.2, 7.496], [10.146, 8.079, 6.368], [4.772, 8.794, 6.757], [9.619, 5.678, 11.509], [6.522, 4.073, 7.831], [7.016, 1.912, 6.219], [3.622, 9.763, 8.936], [6.17, 6.789, 7.878], [7.423, 2.258, 11.197], [5.922, 2.996, 6.74], [5.887, 7.631, 6.504], [8.141, 1.257, 10.115], [8.675, 8.676, 6.852], [3.662, 2.643, 12.503], [8.685, 10.321, 6.901], [7.482, 8.501, 14.327], [0.257, 4.085, 6.043], [2.465, 3.141, 6.668], [9.791, 1.802, 10.063], [2.119, 8.528, 7.186], [7.323, 1.287, 8.667], [10.026, 3.853, 7.497], [3.101, 0.407, 6.6], [5.366, 3.873, 5.48], [4.504, 6.082, 11.029], [0.922, 7.451, 7.249], [6.688, 2.706, 15.413], [5.629, 6.413, 12.068], [9.201, 5.213, 7.897], [2.585, 3.713, 12.002], [5.214, 5.199, 9.868], [3.167, 1.871, 7.348], [7.318, 8.254, 6.014], [9.358, 2.704, 22.157], [8.003, 9.708, 23.618], [2.752, 6.204, 23.628], [8.003, 6.204, 23.619], [9.371, 6.203, 22.151], [6.701, 4.452, 23.257], [9.37, 9.706, 22.149], [2.279, 7.517, 13.496], [1.569, 2.748, 19.446], [5.566, 7.269, 16.318], [1.456, 7.954, 23.258], [6.708, 7.955, 23.249], [1.194, 8.084, 16.383], [7.944, 0.968, 21.667], [5.553, 2.706, 23.686], [5.258, 2.931, 18.499], [8.353, 7.951, 19.36], [2.694, 4.447, 21.676], [2.911, 2.886, 15.461], [1.448, 0.956, 23.265], [8.754, 5.935, 17.632], [3.878, 9.611, 19.973], [6.781, 4.259, 18.772], [7.438, 5.498, 15.062], [5.49, 8.556, 17.899], [0.3, 2.704, 23.687], [5.223, 4.452, 21.873], [5.949, 9.953, 14.41], [3.702, 1.05, 15.946], [4.118, 6.205, 22.155], [-0.025, 4.452, 21.874], [5.563, 6.21, 23.677], [9.891, 8.23, 18.018], [8.071, 2.483, 16.226], [2.707, 7.957, 21.673], [5.222, 0.958, 21.873], [4.106, 2.706, 22.164], [7.142, 9.543, 18.614], [2.584, 1.087, 19.533], [9.219, 6.21, 20.097], [5.564, 9.703, 23.679], [8.988, 2.581, 20.08], [5.233, 7.956, 21.861], [6.379, 1.507, 18.955], [6.701, 0.957, 23.256], [3.555, 6.288, 20.061], [4.118, 9.706, 22.157], [0.371, 9.892, 16.979], [2.744, 2.707, 23.646], [2.595, 8.098, 19.535], [7.945, 4.446, 21.669], [8.672, 4.419, 19.339], [0.311, 6.208, 23.682], [9.91, 4.38, 14.835], [2.752, 9.708, 23.629], [3.53, 7.99, 17.833], [-0.026, 0.959, 21.874], [2.693, 0.968, 21.678], [2.477, 4.58, 19.539], [9.886, 8.855, 12.998], [1.45, 4.452, 23.264], [7.995, 2.706, 23.636], [1.52, 9.988, 18.84], [-0.015, 7.955, 21.864], [0.211, 1.712, 16.096], [7.958, 7.957, 21.664], [8.093, 0.76, 19.533], [0.129, 6.562, 17.117], [9.192, 9.656, 20.124], [0.31, 9.702, 23.68], [1.923, 5.558, 15.748], [9.56, 9.617, 15.505], [4.759, 8.489, 13.965], [3.208, 8.359, 15.61], [9.594, 6.992, 14.973], [9.771, 3.59, 17.833], [8.462, 10.325, 10.7], [2.289, 5.823, 13.898], [1.276, 6.021, 18.692], [2.196, 10.313, 15.992], [4.051, 5.498, 14.505], [6.544, 7.1, 18.792], [5.952, 6.756, 14.037], [10.205, 10.569, 11.851], [3.764, 1.486, 17.888], [1.749, 7.866, 11.071], [4.049, 2.879, 20.06], [0.374, 2.589, 14.21], [6.744, 5.68, 17.113], [3.482, 4.461, 16.023], [3.561, 7.264, 10.499], [3.69, 4.441, 17.854], [4.854, 9.785, 16.287]]}, "run_times": ["melt and quench of 2 cells with the learned potential PET-MAD, 64 runs (165 atoms): 2,186 to 5,502 s each on 4 vCPUs (AMD EPYC, Intel Xeon).", "r²SCAN relaxation, 128 runs (165 atoms): 105 to 862 s each on 16 vCPUs (AMD EPYC, Intel Xeon).", "HSE06 single point, 4 runs (165 atoms): 472 to 562 s each on 16 vCPUs (AMD EPYC)."]}